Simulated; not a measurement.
{"formula": "Ag3Au2In2", "space_group": "C2/m", "property": "electric field gradients and quadrupole couplings", "method": {"name": "r²SCAN", "program": "dft", "known_error": "These runs use's own PAW data, which differ from the ground state's."}, "notes": ["The gradients are for atoms at rest. Vzz is the tensor's principal value of largest size. A coupling is the size of eQVzz/h, for the isotope's tabulated quadrupole moment Q (Stone, IAEA, INDC(NDS)-0833, 2021). A site's number counts its element's sites in the structure's order.", "Spin–orbit coupling is left out, which can move the gradients at and beside Au and In. In our tests it moved some heavy elements' by next to nothing, and Bi's in Bi₂Se₃ by over half."], "caution": "Some of these results are doubtful; see the notes after them.", "values": {"sites": {"Ag1": {"Vzz_1e21_V_per_m2": 2.61, "asymmetry": 0.19}, "Ag2": {"Vzz_1e21_V_per_m2": -2.15, "asymmetry": 0.72}, "Au": {"Vzz_1e21_V_per_m2": 4.34, "asymmetry": 0.27, "Vzz_axis": "along b", "isotope": "197Au", "quadrupole_coupling_size_MHz": 57.4, "highest_NQR_line_MHz": 29.1}, "In": {"Vzz_1e21_V_per_m2": -3.14, "asymmetry": 0.63, "isotope": "115In", "quadrupole_coupling_size_MHz": 58.6, "highest_NQR_line_MHz": 9.44}}}, "structure": {"cell": {"a": 9.595, "b": 4.024, "c": 6.859, "beta": 96.82}, "sites": [["Ag", "2a", 0, 0, 0], ["Ag", "4i", 0.2907, 0, 0.8703], ["Au", "4i", 0.4164, 0, 0.2854], ["In", "4i", 0.1337, 0, 0.4057]], "relaxed_in": "r²SCAN", "starting_structure": "a calculated one from the Alexandria database"}, "ground_state": {"method": "r²SCAN", "program": "dft", "energy_above_hull_meV_per_atom": 72, "magnetic_order": "none"}, "notes_on_the_results": {"notes": ["By Löwdin's projections in the DFT code, Au's d orbitals hold 9.71 electrons, and dxy + dx²−y² − (dxz + dyz)/2 − dz² is 0.00, with z along the axis of Vzz. These counts move charge from anions to cations, so they compare only between sites with like neighbours, and to about 0.03 electron. A positive imbalance makes Vzz more positive, but uneven p orbitals, which aren't counted, often outweigh it.", "The gradient at Au is less sure than the known error says. Those of linear gold(I) were 11 to 38% too small, and those of square-planar gold(III) up to 1.9 mm/s off, most of all where the measured one is near zero.", "At Ag1, Ag2 and In, a coarser mesh of k-points may change the gradient by up to a quarter, or by 0.04 × 10²¹ V/m² where it is small."]}, "run_times": {"this_property": ["r²SCAN single point with electric field gradients (7 atoms, 2,904 k-points): 2.2 min on 16 vCPUs (Intel Xeon).", "r²SCAN single point with electric field gradients on a coarser k-mesh as a check (7 atoms, 1,600 k-points): 85 s on 4 vCPUs (Intel Xeon).", "r²SCAN single point (7 atoms, 768 k-points): 16 s on 16 vCPUs (AMD EPYC).", "Together these used 45 vCPU-minutes."]}}